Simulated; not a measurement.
{"formula": "HgCdF6", "space_group": "R-3", "property": "refractive index and optical absorption", "method": {"name": "r²SCAN by independent particles, moved to HSE06's gap, without excitons, local fields, phonons or spin–orbit coupling", "program": "dft", "known_error": "We have no test on magnets, and in our tests on 54 other crystals with direct gaps over 1.2 eV, it missed the refractive index measured below the gap by 3% on average."}, "notes": ["The onsets share the error of HSE06's gap. We have no test on such magnets, and in our tests on 44 magnetic insulators of 3d metals HSE06 missed the measured gap by 0.7 eV on average.", "The remaining notes are on the crystal's structure and ground state.", "r²SCAN can choose the wrong magnetic order, or give one to a crystal that really has none."], "caution": "Some of these results are doubtful; see the notes after them.", "values": {"refractive_index_at_long_wavelengths": 2.12, "electronic_permittivity": 4.51, "refractive_index_at_589_nm": 2.79, "refractive_index_at_589_nm_by_polarisation": {"across c": 2.62, "along c": 3.1}, "birefringence_at_long_wavelengths": 0.154, "birefringence_at_589_nm": 0.478, "abbe_number": null, "onset_of_direct_absorption_at_1_per_μm_eV": 2.19, "onset_above_band_gap_eV": 0.01, "onset_of_direct_absorption_at_10_per_μm_eV": 2.25, "direct_absorption_at_589_nm_per_μm": 0, "efficiency_of_an_ideal_solar_cell_0.5_μm_thick_by_direct_absorption_percent": 16.6}, "structure": {"cell": {"a": 5.186, "c": 15.294}, "sites": [["Hg", "3a", 0, 0, 0], ["Cd", "3b", 0, 0, 0.5], ["F", "18f", -0.0062, 0.319, 0.0811]], "relaxed_in": "r²SCAN", "starting_structure": "a calculated one from the Alexandria database"}, "ground_state": {"method": "r²SCAN", "program": "dft", "energy_above_hull_meV_per_atom": 89, "magnetic_order": "antiferromagnetic"}, "notes_on_the_results": {"notes": ["Every transition is moved up by 1.23 eV, which makes the least direct gap 2.18 eV, as in HSE06. That is also its band gap.", "The transition across r²SCAN's least direct gap is weak: its Kane energy 2|p|²/m is 0.01 eV, as a mean over polarisations (0.02 across c and 0.00 along c). No transition at that point up to 3.0 eV higher has a mean Kane energy of 1 eV. But absorption is strong just above that gap, so the transition across the least direct gap doesn't describe the edge.", "The polarisations' onsets lie close together: their spread, from where one reaches 1 per μm to where all do, is 0.01 eV.", "Up to 9 eV, the mean ε₂, smoothed by 0.1 eV, has peaks of 7.8 at 2.4 eV, 6.1 at 3.1 eV, 6.2 at 3.7 eV and 3.9 at 4.6 eV.", "The mean index doesn't rise from 656 nm to 486, where it is 2.50 and 1.28, so it has no Abbe number.", "Sunlight (AM1.5G) offers 11.0 mA/cm² above the band gap of 2.18 eV, of which a film 500 nm thick on a mirror, with no reflection at its front, absorbs 9.6. With only the radiative loss of a perfect absorber with that gap, a film's efficiency would be 16.6%. That is as uncertain as the absorption near the edge.", "The shift exceeds the gap that it corrects, so the strength of the absorption near the edge is uncertain. Where that absorption is strong, the index is uncertain too, even at long wavelengths. In a magnet one shift for all transitions is crude, and those within an ion's own shell, which colour many such crystals, are missing. If p, d or f levels of Hg form a band edge, spin–orbit coupling mixes them, which can brighten a weak or forbidden transition, though not one that parity forbids.", "The remaining notes are on the crystal's structure and ground state.", "At its size, the gap in r²SCAN is typically 20 to 40% too narrow, by our tests, and can be under half the real one."]}, "run_times": {"this_property": ["HSE06 single point (16 atoms, 32 k-points, spin-polarised): 24 s on 16 vCPUs (Intel Xeon).", "r²SCAN single point with independent-particle optics (16 atoms, 196 k-points, 133 bands, k·p interpolation between the k-points, spin-polarised): 65 s on 16 vCPUs (Intel Xeon).", "r²SCAN single point with independent-particle optics (16 atoms, 196 k-points, 1 k-point for the optics, 22 empty bands, spin-polarised): 8 s on 16 vCPUs (AMD EPYC).", "Together these used 26 vCPU-minutes."]}}